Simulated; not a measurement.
{"formula": "Zr2PtP", "space_group": "P2_1/m", "property": "Bader charges", "method": {"name": "r²SCAN, with Bader's analysis of the density", "program": "our DFT code", "known_error": "In our tests on over 100 crystals, our DFT code's and VASP's mean charges of an element differed by 0.01 e in the median, and by about 0.3 e at most, in perchlorates, where our DFT code's match a calculation with all the electrons."}, "notes": ["Sites are numbered by element in the order of the structure's list, and are given only where an element's atoms differ by 0.05 e or more.", "A Bader charge is not an oxidation state: in a salt it's usually smaller, and in an alloy it also counts how the atoms share the space.", "Our own script averages the atoms' charges, and gives any maximum of the density on a bond between two like atoms of a non-metal or metalloid to those atoms.", "Electrons between the atoms, as in an electride, count as an atom's unless the density has a maximum there.", "The values leave out spin–orbit coupling."], "values": {"mean_charges_e": {"Zr": 1.68, "Pt": -1.92, "P": -1.44}, "charges_of_unlike_sites_e": {"Zr1": 1.76, "Zr2": 1.6}, "mean_basin_volumes_Å3": {"Zr": 14.0, "Pt": 24.9, "P": 20.4}}, "structure": {"cell": {"a": 5.382, "b": 3.759, "c": 7.7, "beta": 109.77}, "sites": [["Zr", "2e", 0.2159, 0.25, 0.4204], ["Zr", "2e", 0.7227, 0.25, 0.9332], ["Pt", "2e", 0.6364, 0.25, 0.2982], ["P", "2e", 0.1229, 0.25, 0.7978]], "relaxed_in": "r²SCAN", "starting_structure": "a calculated one from the Alexandria database"}, "ground_state": {"method": "r²SCAN", "program": "our DFT code", "energy_above_hull_meV_per_atom": 88, "magnetic_order": "none"}, "run_times": {"this_property": ["Our DFT code, r²SCAN single point with Bader charges (8 atoms, 630 k-points): 14 s on 16 vCPUs (Intel Xeon)."]}}